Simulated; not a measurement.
{"formula": "CsAlTiO4", "space_group": "Imm2", "property": "relaxed structure and formation energy", "method": {"name": "r²SCAN", "program": "dft", "known_error": "On oxides and halides in our tests, it missed measured formation enthalpies by 0.07 eV per atom and volumes by 1% on average. Its competing phases and elements may have used any of our builds. Put on one zero, their energies agreed within 0.13 meV per atom in nine of ten, but about one magnetic run in fifty ended in another state."}, "notes": ["The hull is built from a list of measured and predicted phases of these elements, in the same method. Most of those were relaxed by a learned potential and then loosely by DFT, which in a few left the potential's cell as it was.", "In our tests the cohesive energies of 22 transition metals missed by 0.4 eV per atom on average, and a compound carries its elements' errors in proportion.", "A label such as Cs1 counts that element's sites, in the structure's order.", "The formation energy is relative to bcc Cs, fcc Al, ω-Ti (lower in r²SCAN than its usual form) and O₂ molecules.", "The relaxed crystal is itself among the listed phases, one from the Materials Project.", "In a wide-gap oxide of Ti, V, Nb, Ta, Mo or W, the gap in r²SCAN is typically 0 to 15% below the measured edge of absorption, by our tests."], "structure": {"cell": {"a": 5.753, "b": 8.971, "c": 9.985}, "sites": [["Cs", "2a", 0, 0, 0], ["Cs", "2b", 0, 0.5, 0.0989], ["Al", "4d", 0, 0.187, 0.3726], ["Ti", "4d", 0, 0.2961, 0.7126], ["O", "2a", 0, 0, 0.3426], ["O", "2b", 0, 0.5, 0.704], ["O", "4d", 0, 0.2258, 0.5451], ["O", "8e", 0.2468, 0.2728, 0.3]], "relaxed_in": "r²SCAN", "before_relaxation": {"source": "a calculated one from the Materials Project", "space_group": "Imm2", "cell": {"a": 5.822, "b": 9.162, "c": 10.144}, "sites": [["Cs", "2a", 0, 0, 0], ["Cs", "2b", 0, 0.5, 0.0968], ["Al", "4d", 0, 0.1881, 0.3793], ["Ti", "4d", 0, 0.3008, 0.717], ["O", "2a", 0, 0, 0.3734], ["O", "2b", 0, 0.5, 0.7239], ["O", "4d", 0, 0.2491, 0.5453], ["O", "8e", 0.2447, 0.2674, 0.3004]]}}, "values": {"formation_energy_eV_per_atom": -3.06, "energy_above_hull_meV_per_atom": 13, "cohesive_energy_eV_per_atom": 5.96, "band_gap_eV": 4.51, "gap_is_direct": false, "least_direct_gap_eV": 4.52, "density_g_per_cm3": 3.5, "volume_Å3_per_atom": 18.4, "magnetic_order": "none", "dimensions_of_bonding": 3, "is_polar": true, "nearest_neighbours_Å": {"Al–O": 1.7, "Ti–O": 1.79, "Cs–O": 3.19}, "neighbours": {"Cs1": "11 O at 3.20 to 3.81 Å [4 more O at 4.12 Å]", "Cs2": "11 O at 3.19 to 3.94 Å and 6 Al (2 at 3.92 and 4 at 4.02 Å) [4 more O at 4.13 Å]", "Al": "4 O (1 at 1.70, 1 at 1.76 and 2 at 1.77 Å) [AlO₄ tetrahedron]", "Ti": "4 O (1 at 1.79, 2 at 1.81 and 1 at 1.83 Å) [TiO₄ tetrahedron]", "O1": "2 Al at 1.70 Å (160° apart) and 3 Cs (1 at 3.42 and 2 at 3.85 Å)", "O2": "2 Ti at 1.83 Å (175° apart) and 3 Cs (2 at 3.52 and 1 at 3.94 Å)", "O3": "1 Al at 1.76 Å, 1 Ti at 1.79 Å (Al–O–Ti 171°) and 4 Cs (2 at 3.56 and 2 at 3.81 Å)", "O4": "1 Al at 1.77 Å, 1 Ti at 1.81 Å (Al–O–Ti 134°) and 2 Cs at 3.19 and 3.20 Å"}, "shortest_distances_of_other_pairs_Å": {"Al–Ti": 3.29, "Al–Al": 3.36, "Ti–Ti": 3.66, "Cs–Ti": 3.91}, "lowest_mixture_of_other_formulas": [{"formula": "Cs3AlTi2O7", "space_group": "C2/c", "share_of_atoms": 0.398, "formation_energy_eV_per_atom": -2.866, "structure_is_by_analogy": true}, {"formula": "Cs2Ti4O9", "space_group": "C2/m", "share_of_atoms": 0.306, "formation_energy_eV_per_atom": -3.097, "structure_is_from": "the Materials Project"}, {"formula": "CsAl11O17", "space_group": "P6_3/mmc", "share_of_atoms": 0.296, "formation_energy_eV_per_atom": -3.24, "structure_is_by_analogy": true}], "energy_above_that_mixture_meV_per_atom": -13}, "notes_on_the_results": {"notes": ["DFT reaches this structure both by itself and after a learned potential has taken the relaxation's first steps. No distortion of lower symmetry was looked for, except any that an order of spins or orbitals brings, so the crystal may be unstable against one.", "Through its 4 O, Al shares corners with 1 Al (Al–O–Al 160°) and 3 Ti. Through its 4 O, Ti shares corners with 3 Al and 1 Ti (Ti–O–Ti 175°). That count leaves out Cs.", "The crystal lies 13 meV per atom above another structure of this formula, one built by analogy with a form of CsAlSiO₄, in space group Pna2_1. That structure has a formation energy of −3.073 eV per atom and 18.3 Å³ per atom, and is listed with 28 atoms in its primitive cell. On its own mesh of k-points, that structure's gap is 5.2 eV in r²SCAN.", "No moments survive from a start with parallel spins.", "The band gap is indirect, from the zone-boundary point k = (0, 0.5, 0.5) to the zone-boundary point k = (0.5, 0.5, 0.5). The least direct gap lies at the zone-boundary point k = (0, 0, 1). Here k is in the reciprocal axes of the conventional cell."]}, "run_times": {"relaxation_and_ground_state": ["The learned potential PET-MAD, first guess at the structure, which DFT may not use (14 atoms): 15 s on 4 vCPUs (AMD EPYC).", "r²SCAN single point, 3 runs (14 atoms): from 14 s (45 k-points, spin-polarised) to 44 s (192 k-points) on 4 vCPUs, summing to 76 s.", "r²SCAN relaxation, 2 runs (14 atoms): 15 s (24 k-points, 6 steps) and 18 s (45 k-points, 5 steps) on 4 vCPUs (Intel Xeon 6975P-C).", "r²SCAN single point with band energies, 2 runs (14 atoms, 45 k-points): 18 s (bands at 23 k-points) and 27 s (bands at 52 k-points) on 4 vCPUs (Intel Xeon 6975P-C).", "Together these used 11 vCPU-minutes."]}}